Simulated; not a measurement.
{"material": "amorphous SiO₂/largely crystalline HfO₂ with an oxide layer of 75% Ba and 25% Pb", "family": "dipole layers between amorphous silica and largely crystalline hafnia", "design": {"dopant": "Pb", "codopant": "Ba", "share": 75}, "added_cations_1e14_per_cm2": {"Ba": 5.44, "Pb": 1.81}, "method": "Learned potentials made this structure. NEP89 quenched the two films, and PET-MAD relaxed them, and then, with every mass set to 25 u, melted the middle of the stack at 5000 K, held it at 3200 K for 4.5 ps, cooled it to 1400 K in 9 ps and then to 100 K, and relaxed it. r²SCAN at 500 eV (PAW, Γ point, dipole correction) then relaxed it for up to 12 steps, towards 0.12 eV/Å. Atoms tagged 0 stayed where the potentials put them, and those tagged 2 moved as one body. The undoped stacks' and crystalline oxides' values were calculated beforehand in the DFT code, with the same PAW files. A threshold shift is the vacuum step of a blank, which is the same stack with a layer of HfO₂, less this stack's.", "check_against_measurements": "This method missed its check: for six elements, differences between mean shifts were 0.32 V off, where 0.25 was allowed and predicting no change gives 0.44. That supports a large change's direction, and not its size. The other quantities are unchecked. No measured shift was compared for Ba. No measured shift was compared for Pb.", "limits": "There is no silicon channel, gate metal or fixed charge, and the layer was put at the interface by hand. The potentials have no explicit long-range electrostatics. PET-MAD's energies favour large dipoles more than r²SCAN's do, so it probably exaggerates differences between layers. The slab's free faces can set its gap. The melt's height is fixed by an assumed volume for each oxide, which the added thickness mostly repeats.", "note": "This is one small glass. Its step scatters from glass to glass by 0.6 to 1.2 V, depending on the layer, so only the mean of many is a prediction. A state's shares are as the DFT code divides it among the atoms, and another division would give other shares.", "zero_of_the_shifts": "The blank only adds HfO₂ to HfO₂, which should shift nothing, yet its vacuum step lies 0.26 ± 0.05 V from that of the stack with no layer, for an unknown cause. So the zero of these shifts is unsure by about that much, and those from the blank were mostly more negative than the measured ones.", "threshold_shift_of_all_cells_V": {"mean": -1.368, "standard_error": 0.085, "cells": 128, "mean_from_the_stack_with_no_layer": -1.103}, "r2SCAN": {"vacuum_step_hafnia_less_silica_eV": -0.014, "slab_gap_eV": 3.83, "highest_filled_state_shares": {"O": 0.95, "Si": 0.0, "Hf": 0.05, "Ba": 0.01, "Pb": 0.0}, "lowest_empty_state_shares": {"O": 0.39, "Si": 0.01, "Hf": 0.13, "Ba": 0.17, "Pb": 0.3}, "threshold_shift_V": -0.72, "largest_force_left_eV_per_angstrom": 0.117, "dopants": {"Ba": {"effective_coordination_number": 5.15, "oxygen_bond_angstrom": 2.662, "share_of_its_oxygens_on_Si": 0.66, "share_of_its_oxygens_on_Hf": 0.38}, "Pb": {"effective_coordination_number": 3.04, "oxygen_bond_angstrom": 2.305, "share_of_its_oxygens_on_Si": 0.4, "share_of_its_oxygens_on_Hf": 0.6}}, "Si_O_Si_bridges": 43, "oxygens_on_one_Si": 10, "O_O_bonds": 0}, "structure_from_the_learned_potentials": {"cell_angstrom": [10.5, 10.5, 30.0], "elements": "O O Si O O O O O O O Si O O O Si Si O O Si Si O O Si Si O O Si O Si Si O Si Si Si Si Si O Si Si O Si O Si O O O O O Si O O O O O O Si O O O O O O O Si O O Si O O O O O O Hf Hf Hf O O O Hf O O O O O Hf O O O Hf Hf Hf O O O Hf O O O O O Hf O O O O O O O Hf O O O O Hf O Hf O O Hf Hf O O O Hf O O O O O Hf O Hf Hf Hf Hf O Hf O O O Hf O Hf Ba O O Pb Pb Ba Ba O O Ba O O Ba Ba O O", "tags": "1010001011010010111101101000001110001111111110101111000010000010000101112211222121112211111212222121121221212212111112122111222222211112111222211111111111111111", "positions_angstrom": [[8.694, 8.788, 10.24], [10.096, 2.97, 6.277], [1.074, 10.037, 11.498], [10.276, 7.886, 8.4], [8.275, 9.634, 7.757], [0.673, 5.413, 7.519], [8.406, 5.142, 10.471], [6.567, 9.819, 5.612], [1.17, 6.349, 9.95], [0.538, 1.026, 11.926], [7.968, 6.648, 6.626], [5.756, 2.631, 13.026], [10.433, 0.871, 7.822], [6.603, 4.826, 8.618], [4.441, 9.461, 15.983], [10.237, 1.318, 6.267], [7.719, 4.384, 13.674], [9.546, 1.966, 13.841], [9.512, 1.494, 12.316], [1.612, 5.15, 10.936], [8.426, 7.992, 5.77], [3.795, 2.124, 11.298], [6.239, 4.241, 13.063], [3.906, 7.888, 8.176], [1.868, 5.662, 12.397], [9.047, 0.356, 5.643], [1.273, 0.52, 8.653], [5.052, 3.951, 6.797], [8.095, 9.594, 6.144], [8.754, 8.41, 8.709], [6.134, 4.456, 11.38], [5.356, 8.24, 10.748], [3.133, 2.695, 9.947], [2.573, 0.771, 6.113], [4.541, 2.48, 7.247], [5.128, 10.182, 6.277], [4.667, 8.253, 12.255], [3.902, 9.493, 12.95], [8.846, 9.075, 11.841], [8.202, 8.062, 12.841], [6.788, 5.384, 10.206], [6.201, 9.533, 10.48], [4.296, 1.907, 12.874], [2.745, 4.241, 10.164], [3.185, 2.311, 13.914], [2.347, 10.496, 7.548], [5.223, 5.028, 14.02], [4.578, 6.407, 8.027], [9.421, 3.874, 10.29], [0.276, 4.2, 11.072], [6.208, 6.859, 10.471], [8.922, 2.522, 11.103], [7.896, 7.128, 8.195], [5.435, 1.147, 6.959], [3.135, 2.264, 6.451], [9.962, 4.317, 7.239], [8.522, 0.199, 12.056], [4.354, 2.448, 8.854], [2.32, 7.533, 7.937], [6.473, 6.124, 6.269], [8.878, 5.3, 6.516], [1.109, 0.936, 5.432], [4.07, 8.281, 9.72], [0.96, 6.769, 8.413], [9.624, 3.639, 8.686], [4.681, 8.892, 7.162], [5.628, 5.337, 7.42], [1.861, 1.885, 9.352], [3.78, 10.468, 5.353], [0.002, 8.967, 12.061], [4.781, 0.35, 12.788], [1.104, 9.979, 9.867], [5.771, 5.67, 22.636], [7.026, 2.168, 24.218], [0.331, 4.747, 17.093], [8.493, 3.9, 19.161], [8.494, 5.672, 22.823], [5.772, 2.169, 22.635], [5.734, 0.419, 24.592], [3.647, 0.467, 18.955], [5.732, 7.425, 24.592], [2.157, 9.919, 19.701], [9.908, 2.245, 18.954], [0.509, 6.047, 15.723], [0.479, 3.921, 24.584], [9.61, 7.421, 23.111], [9.917, 9.035, 19.008], [9.797, 7.324, 21.013], [1.83, 5.074, 18.595], [6.059, 2.141, 20.471], [8.677, 0.457, 19.05], [7.028, 9.167, 24.218], [4.625, 0.502, 20.933], [3.246, 2.171, 22.832], [5.774, 9.166, 22.634], [9.609, 3.92, 23.11], [0.48, 0.42, 24.585], [7.334, 5.78, 18.816], [8.496, 9.17, 22.824], [7.073, 3.968, 20.639], [4.859, 9.384, 18.921], [4.358, 7.423, 23.122], [7.157, 7.425, 20.768], [8.176, 7.419, 24.641], [2.921, 3.921, 24.644], [4.68, 7.4, 20.937], [5.733, 3.923, 24.593], [2.201, 2.04, 19.219], [8.173, 3.921, 24.636], [1.771, 9.169, 24.217], [9.813, 3.916, 20.889], [0.479, 7.42, 24.585], [4.585, 3.932, 21.008], [7.223, 0.372, 20.576], [5.866, 5.722, 20.441], [8.713, 0.471, 16.984], [0.655, 2.272, 20.5], [0.522, 5.665, 22.628], [8.866, 4.036, 17.047], [1.772, 5.668, 24.216], [7.028, 5.671, 24.217], [1.757, 7.299, 20.482], [3.352, 10.277, 16.96], [1.896, 3.959, 20.887], [9.609, 0.421, 23.112], [3.244, 9.173, 22.832], [2.92, 0.421, 24.647], [3.245, 5.672, 22.83], [0.519, 2.168, 22.63], [8.175, 0.419, 24.639], [4.36, 0.421, 23.123], [10.095, 0.447, 20.879], [8.571, 7.399, 19.388], [0.68, 9.019, 20.553], [5.992, 9.148, 20.487], [4.36, 3.923, 23.12], [1.377, 3.367, 16.239], [3.331, 3.816, 19.409], [4.638, 5.337, 18.798], [0.521, 9.166, 22.63], [8.492, 2.17, 22.823], [1.773, 2.17, 24.216], [2.918, 7.421, 24.645], [0.748, 5.616, 20.478], [9.688, 6.086, 13.359], [3.587, 9.365, 14.534], [7.415, 2.179, 18.868], [7.589, 9.18, 16.35], [7.993, 2.373, 15.555], [1.424, 1.122, 15.353], [2.767, 4.902, 14.524], [5.816, 10.322, 15.876], [4.773, 7.912, 16.364], [3.163, 7.522, 18.406], [2.479, 9.764, 12.2], [4.707, 2.285, 18.921], [6.488, 1.322, 10.44], [6.139, 5.732, 16.418], [7.452, 9.042, 18.744], [9.875, 5.718, 18.916]]}, "structure_after_r2SCAN": {"cell_angstrom": [10.5, 10.5, 30.0], "elements": "O O Si O O O O O O O Si O O O Si Si O O Si Si O O Si Si O O Si O Si Si O Si Si Si Si Si O Si Si O Si O Si O O O O O Si O O O O O O Si O O O O O O O Si O O Si O O O O O O Hf Hf Hf O O O Hf O O O O O Hf O O O Hf Hf Hf O O O Hf O O O O O Hf O O O O O O O Hf O O O O Hf O Hf O O Hf Hf O O O Hf O O O O O Hf O Hf Hf Hf Hf O Hf O O O Hf O Hf Ba O O Pb Pb Ba Ba O O Ba O O Ba Ba O O", "tags": "1010001011010010111101101000001110001111111110101111000010000010000101112211222121112211111212222121121221212212111112122111222222211112111222211111111111111111", "positions_angstrom": [[8.705, 8.719, 10.251], [10.096, 2.97, 6.277], [1.049, 9.996, 11.442], [10.276, 7.886, 8.4], [8.275, 9.634, 7.757], [0.673, 5.413, 7.519], [8.419, 5.125, 10.47], [6.567, 9.819, 5.612], [1.144, 6.35, 9.947], [0.539, 0.984, 11.908], [7.968, 6.648, 6.626], [5.79, 2.541, 12.919], [10.433, 0.871, 7.822], [6.603, 4.826, 8.618], [4.429, 9.353, 15.711], [10.237, 1.318, 6.267], [7.654, 4.425, 13.526], [9.49, 1.94, 13.776], [9.508, 1.47, 12.265], [1.631, 5.146, 10.902], [8.426, 7.992, 5.77], [3.758, 2.156, 11.291], [6.203, 4.168, 12.909], [3.906, 7.888, 8.176], [1.91, 5.66, 12.35], [9.047, 0.356, 5.643], [1.273, 0.52, 8.653], [5.052, 3.951, 6.797], [8.095, 9.594, 6.144], [8.754, 8.41, 8.709], [6.104, 4.354, 11.237], [5.416, 8.215, 10.68], [3.126, 2.701, 9.933], [2.573, 0.771, 6.113], [4.541, 2.48, 7.247], [5.128, 10.182, 6.277], [4.743, 8.202, 12.175], [3.903, 9.434, 12.774], [8.829, 9.066, 11.837], [8.157, 8.109, 12.873], [6.808, 5.356, 10.178], [6.244, 9.501, 10.343], [4.309, 1.834, 12.827], [2.741, 4.256, 10.083], [3.236, 2.165, 13.92], [2.347, 10.496, 7.548], [5.114, 4.943, 13.771], [4.578, 6.407, 8.027], [9.438, 3.862, 10.285], [0.299, 4.182, 11.054], [6.258, 6.829, 10.451], [8.936, 2.499, 11.053], [7.896, 7.128, 8.195], [5.435, 1.147, 6.959], [3.135, 2.264, 6.451], [9.962, 4.317, 7.239], [8.512, 0.19, 11.973], [4.354, 2.448, 8.854], [2.32, 7.533, 7.937], [6.473, 6.124, 6.269], [8.878, 5.3, 6.516], [1.109, 0.936, 5.432], [4.086, 8.266, 9.71], [0.96, 6.769, 8.413], [9.624, 3.639, 8.686], [4.681, 8.892, 7.162], [5.628, 5.337, 7.42], [1.86, 1.873, 9.354], [3.78, 10.468, 5.353], [-0.014, 8.948, 12.062], [4.786, 0.286, 12.61], [1.024, 9.954, 9.816], [5.679, 5.501, 22.21], [6.934, 1.999, 23.791], [0.21, 4.587, 16.775], [8.399, 3.74, 18.801], [8.402, 5.503, 22.396], [5.68, 2.0, 22.209], [5.642, 0.25, 24.166], [3.572, 0.313, 18.607], [5.64, 7.256, 24.165], [2.059, 9.76, 19.294], [9.833, 2.101, 18.54], [0.403, 5.908, 15.436], [0.387, 3.752, 24.157], [9.519, 7.252, 22.684], [9.848, 8.853, 18.569], [9.712, 7.165, 20.591], [1.748, 4.935, 18.208], [5.972, 1.984, 20.06], [8.602, 0.285, 18.692], [6.936, 8.998, 23.791], [4.543, 0.344, 20.524], [3.155, 2.002, 22.405], [5.683, 8.997, 22.207], [9.517, 3.752, 22.683], [0.388, 0.251, 24.158], [7.253, 5.615, 18.441], [8.404, 9.001, 22.397], [6.983, 3.796, 20.249], [4.79, 9.222, 18.532], [4.266, 7.254, 22.695], [7.079, 7.262, 20.365], [8.084, 7.25, 24.214], [2.829, 3.752, 24.217], [4.592, 7.224, 20.499], [5.641, 3.754, 24.166], [2.119, 1.874, 18.802], [8.082, 3.752, 24.209], [1.679, 9.0, 23.791], [9.735, 3.752, 20.481], [0.387, 7.252, 24.158], [4.495, 3.766, 20.58], [7.144, 0.222, 20.19], [5.77, 5.558, 20.022], [8.676, 0.303, 16.604], [0.577, 2.115, 20.082], [0.43, 5.496, 22.201], [8.736, 3.906, 16.686], [1.68, 5.499, 23.79], [6.936, 5.502, 23.79], [1.673, 7.141, 20.069], [3.311, 10.15, 16.644], [1.818, 3.789, 20.47], [9.518, 0.252, 22.685], [3.152, 9.004, 22.405], [2.828, 0.252, 24.22], [3.153, 5.503, 22.404], [0.427, 2.0, 22.203], [8.084, 0.25, 24.212], [4.268, 0.252, 22.696], [9.998, 0.279, 20.439], [8.488, 7.236, 18.989], [0.592, 8.848, 20.132], [5.928, 8.983, 20.082], [4.269, 3.754, 22.694], [1.29, 3.214, 15.975], [3.249, 3.653, 18.986], [4.561, 5.155, 18.366], [0.429, 8.997, 22.203], [8.4, 2.001, 22.397], [1.681, 2.001, 23.789], [2.827, 7.252, 24.218], [0.679, 5.458, 20.08], [9.678, 6.051, 13.185], [3.51, 9.274, 14.315], [7.34, 2.008, 18.461], [7.53, 9.019, 15.964], [7.819, 2.164, 15.418], [1.313, 0.937, 15.209], [2.736, 4.757, 14.46], [5.784, 10.234, 15.558], [4.809, 7.81, 16.047], [3.111, 7.352, 18.024], [2.508, 9.692, 11.982], [4.635, 2.124, 18.504], [6.484, 1.319, 10.412], [6.237, 5.62, 16.003], [7.386, 8.908, 18.367], [9.782, 5.548, 18.536]]}, "run_times": ["melt and quench of 2 cells with the learned potential PET-MAD, 64 runs (160 atoms): 2,989 to 5,808 s each on 4 vCPUs (AMD EPYC, Intel Xeon).", "r²SCAN relaxation, 128 runs (160 atoms): 133 to 1,210 s each on 16 vCPUs (AMD EPYC, Intel Xeon).", "HSE06 single point, 4 runs (160 atoms): 426 to 1,100 s each on 16 vCPUs (AMD EPYC, Intel Xeon)."]}